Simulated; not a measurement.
{"formula": "ScAg3In", "space_group": "Cmcm", "property": "Bader charges", "method": {"name": "r²SCAN, with Bader's analysis of the density", "program": "our DFT code", "known_error": "In our tests on over 100 crystals, our DFT code's and VASP's mean charges of an element differed by 0.01 e in the median, and by about 0.3 e at most, in perchlorates, where our DFT code's match a calculation with all the electrons."}, "notes": ["Sites are numbered by element in the order of the structure's list, and are given only where an element's atoms differ by 0.05 e or more.", "A Bader charge is not an oxidation state: in a salt it's usually smaller, and in an alloy it also counts how the atoms share the space.", "Our own script averages the atoms' charges, and gives any maximum of the density on a bond between two like atoms of a non-metal or metalloid to those atoms.", "Electrons between the atoms, as in an electride, count as an atom's unless the density has a maximum there."], "values": {"mean_charges_e": {"Sc": 1.55, "Ag": -0.56, "In": 0.14}, "charges_of_unlike_sites_e": {"Ag1": -0.4, "Ag2": -0.77, "Ag3": -0.52}, "mean_basin_volumes_Å3": {"Sc": 11.7, "Ag": 20.6, "In": 20.1}}, "structure": {"cell": {"a": 4.895, "b": 15.654, "c": 4.891}, "sites": [["Sc", "4c", 0, 0.1464, 0.25], ["Ag", "4c", 0, 0.5454, 0.25], ["Ag", "4c", 0, 0.7507, 0.25], ["Ag", "4c", 0, 0.9525, 0.25], ["In", "4c", 0, 0.3512, 0.25]], "relaxed_in": "r²SCAN", "starting_structure": "a calculated one from the Alexandria database"}, "ground_state": {"method": "r²SCAN", "program": "our DFT code", "energy_above_hull_meV_per_atom": 33, "magnetic_order": "none"}, "run_times": {"this_property": ["Our DFT code, r²SCAN single point with Bader charges (10 atoms, 480 k-points): 33 s on 4 vCPUs (AMD EPYC)."]}}